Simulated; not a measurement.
{"formula": "C12H12Cu2O4S4", "space_group": "P2_1/c", "property": "refractive index and optical absorption", "method": {"name": "r²SCAN+rVV10 by independent particles, moved to HSE06's gap, without excitons, local fields, phonons or spin–orbit coupling", "program": "dft", "known_error": "In our tests on 54 crystals with direct gaps over 1.2 eV, it missed the refractive index measured below the gap by 3% on average, while Abbe numbers were about a quarter too high, and absorption near the edge was often only half the measured."}, "notes": ["Local fields, which are strong in a molecule or a molecular ion, would lower the index most along its bonds, and can halve the birefringence, though they hardly changed a carbonate's.", "The onsets share the error of HSE06's gap. In our tests on 80 compounds of Cu or Ag, HSE06 missed the measured gap by 0.35 eV on average, and was usually too narrow.", "Coordinates of k are in the reciprocal axes of the conventional cell.", "The remaining notes are on the crystal's structure and ground state.", "r²SCAN binds monovalent Cu in oxides too weakly against divalent Cu and the metal, by about 0.1 eV for each Cu atom in our test against measurement. So it makes Cu₂O unstable against CuO and Cu, though the real one is stable.", "r²SCAN+rVV10 puts Cu's and Ag's filled d levels too high, so such a compound's gap is typically 0.6 to 1.1 eV too narrow, and can close."], "structure": {"cell": {"a": 6.718, "b": 12.681, "c": 9.897, "beta": 112.32}, "sites": [["Cu", "4e", 0.0333, 0.2007, 0.0874], ["H", "4e", 0.0138, 0.0339, 0.6215], ["H", "4e", 0.0744, 0.6053, 0.1352], ["H", "4e", 0.1944, 0.064, 0.4149], ["H", "4e", 0.2547, 0.7213, 0.7613], ["H", "4e", 0.3555, 0.6153, 0.8859], ["H", "4e", 0.4621, 0.213, 0.6265], ["C", "4e", 0.0278, 0.0436, 0.3501], ["C", "4e", 0.2132, 0.1707, 0.8481], ["C", "4e", 0.2795, 0.5199, 0.4284], ["C", "4e", 0.3602, 0.0817, 0.9282], ["C", "4e", 0.3748, 0.6987, 0.8667], ["C", "4e", 0.4197, 0.602, 0.5003], ["O", "4e", 0.127, 0.2263, 0.9153], ["O", "4e", 0.1926, 0.1824, 0.7169], ["S", "4e", -0.0041, 0.541, 0.3394], ["S", "4e", 0.3256, 0.7322, 0.5116]], "relaxed_in": "r²SCAN+rVV10", "starting_structure": "a measured one from the Crystallography Open Database"}, "values": {"refractive_index_at_long_wavelengths": 1.86, "electronic_permittivity": 3.46, "refractive_index_at_589_nm": 1.92, "refractive_index_at_589_nm_by_polarisation": {"at 14° from c": 1.82, "at 36° from a": 1.96, "along b": 1.97}, "birefringence_at_long_wavelengths": 0.123, "birefringence_at_589_nm": 0.152, "abbe_number": 18, "onset_of_direct_absorption_at_1_per_μm_eV": 2.96, "onset_above_band_gap_eV": 0.09, "onset_of_direct_absorption_at_10_per_μm_eV": 3.8, "direct_absorption_at_589_nm_per_μm": 0, "efficiency_of_an_ideal_solar_cell_0.5_μm_thick_by_direct_absorption_percent": 3.8}, "ground_state": {"method": "r²SCAN+rVV10", "program": "dft", "energy_above_hull_meV_per_atom": 230, "magnetic_order": "none"}, "notes_on_the_results": {"notes": ["Every transition is moved up by 1.15 eV, which makes the least direct gap 2.90 eV, as in HSE06. The band gap in HSE06 is 2.87 eV, and without phonons nothing is absorbed between the two.", "The transition across r²SCAN+rVV10's least direct gap, at a point near k = (0.27, 0, 0.15), is forbidden or nearly so: its Kane energy 2|p|²/m is under 0.01 eV. The first transition at that point whose mean Kane energy is 1 eV or more lies 2.11 eV higher.", "Some polarisation reaches 1 per μm at 2.92 eV, and at 3.40 eV all of them do, a spread of 0.48 eV. The first polarisation lies at 49° from a and the last at 13° from c, 77° apart. In between, the strongest absorption falls back to 0.55 per μm, at 3.21 eV.", "Up to 10 eV, the mean ε₂, smoothed by 0.1 eV, has peaks of 1.3 at 3.9 eV, 3.6 at 5.1 eV, 3.4 at 5.6 eV and 2.4 at 8.1 eV.", "Sunlight (AM1.5G) offers 2.6 mA/cm² above the band gap of 2.87 eV, of which a film 500 nm thick on a mirror, with no reflection at its front, absorbs 1.6. With only the radiative loss of a perfect absorber with that gap, a film's efficiency would be 3.8%."]}, "run_times": {"this_property": ["HSE06 single point with band energies (68 atoms, 12 k-points, bands at 8 k-points): 45 s on 32 vCPUs (AMD EPYC).", "r²SCAN+rVV10 single point with independent-particle optics (68 atoms, 24 k-points, 324 bands, k·p interpolation between the k-points): 50 s on 16 vCPUs (AMD EPYC).", "r²SCAN+rVV10 single point with independent-particle optics (68 atoms, 24 k-points, 1 k-point for the optics, 91 empty bands): 43 s on 16 vCPUs (AMD EPYC).", "Together these used 49 vCPU-minutes."]}}